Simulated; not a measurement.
{"formula": "AgZn6Ga", "space_group": "R-3", "property": "electric field gradients and quadrupole couplings", "method": {"name": "r²SCAN", "program": "dft", "known_error": "In our tests on 74 crystals, 83 quadrupole couplings of various elements lay typically 10% from the measured ones, and within 25% four times in five, though small ones can be far off."}, "notes": ["The gradients are for atoms at rest. Vzz is the tensor's principal value of largest size. A coupling is the size of eQVzz/h, for the isotope's tabulated quadrupole moment Q (Stone, IAEA, INDC(NDS)-0833, 2021)."], "caution": "Some of these results are doubtful; see the notes after them.", "structure": {"cell": {"a": 7.337, "c": 7.805}, "sites": [["Ag", "3a", 0, 0, 0], ["Zn", "18f", 0.0023, 0.29, 0.2465], ["Ga", "3b", 0, 0, 0.5]], "relaxed_in": "r²SCAN", "starting_structure": "a calculated one from the Alexandria database"}, "values": {"sites": {"Ag": {"Vzz_1e21_V_per_m2": 5.39, "asymmetry": 0.01}, "Zn": {"Vzz_1e21_V_per_m2": -3.16, "asymmetry": 0.92, "isotope": "67Zn", "quadrupole_coupling_size_MHz": 9.33, "highest_NQR_line_MHz": 2.5}, "Ga": {"Vzz_1e21_V_per_m2": 5.54, "asymmetry": 0.01, "Vzz_axis": "along c", "isotope": "69Ga", "quadrupole_coupling_size_MHz": 22.9, "highest_NQR_line_MHz": 11.5}}}, "ground_state": {"method": "r²SCAN", "program": "dft", "energy_above_hull_meV_per_atom": 55, "magnetic_order": "none"}, "notes_on_the_results": {"notes": ["By Löwdin's projections, Ga's p orbital along the axis of Vzz holds 1.06 electrons, and the two across it 1.18 each on average. These counts move charge from anions to cations, so they compare only between sites with like neighbours, and to about 0.03 electron. In our tests an imbalance of under 0.2 electron followed the gradient poorly.", "At Ag and Zn, a coarser mesh of k-points may change the gradient by up to a quarter, or by 0.04 × 10²¹ V/m² where it is small.", "Where the asymmetry is near 1, Vzz's sign and axis say little.", "The remaining notes are on the crystal's structure and ground state.", "The crystal's relaxation began in space group P-1 with 8 atoms in the primitive cell, and ended within 0.03 Å of the higher symmetry of space group R-3."]}, "run_times": {"this_property": ["r²SCAN single point with electric field gradients, 2 runs (8 atoms): 38 s (1,664 k-points) and 79 s (3,456 k-points) on 16 vCPUs (AMD EPYC).", "r²SCAN single point (8 atoms, 770 k-points): 30 s on 16 vCPUs (AMD EPYC).", "Together these used 39 vCPU-minutes."]}}